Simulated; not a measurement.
{"formula": "BaPtZn4", "space_group": "Pmma", "property": "Bader charges", "method": {"name": "r²SCAN, with Bader's analysis of the density", "program": "our DFT code", "known_error": "In our tests on over 100 crystals, our DFT code's and VASP's mean charges of an element differed by 0.01 e in the median, and by about 0.3 e at most, in perchlorates, where our DFT code's match a calculation with all the electrons."}, "notes": ["Sites are numbered by element in the order of the structure's list, and are given only where an element's atoms differ by 0.05 e or more.", "A Bader charge is not an oxidation state: in a salt it's usually smaller, and in an alloy it also counts how the atoms share the space.", "Our own script averages the atoms' charges, and gives any maximum of the density on a bond between two like atoms of a non-metal or metalloid to those atoms.", "Electrons between the atoms, as in an electride, count as an atom's unless the density has a maximum there.", "The values leave out spin–orbit coupling."], "structure": {"cell": {"a": 7.901, "b": 4.135, "c": 7.788}, "sites": [["Ba", "2e", 0.25, 0, 0.4068], ["Pt", "2e", 0.25, 0, 0.8132], ["Zn", "2a", 0, 0, 0], ["Zn", "2f", 0.25, 0.5, 0.0595], ["Zn", "4j", 0.0559, 0.5, 0.7712]], "relaxed_in": "r²SCAN", "starting_structure": "a calculated one from the Alexandria database"}, "values": {"mean_charges_e": {"Ba": 1.2, "Pt": -1.29, "Zn": 0.02}, "charges_of_unlike_sites_e": {"Zn1": 0.28, "Zn2": -0.04, "Zn3": -0.08}, "mean_basin_volumes_Å3": {"Ba": 29.2, "Pt": 24.9, "Zn": 18.3}}, "ground_state": {"method": "r²SCAN", "program": "our DFT code", "energy_above_hull_meV_per_atom": 71, "magnetic_order": "none"}, "run_times": {"this_property": ["Our DFT code, r²SCAN single point with Bader charges (12 atoms, 350 k-points): 19 s on 16 vCPUs (AMD EPYC)."]}}